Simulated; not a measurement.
{"formula": "AuV2O6", "space_group": "Ibam", "property": "electric field gradients and quadrupole couplings", "method": {"name": "r²SCAN+U (U = 1 eV on V)", "program": "dft", "known_error": "These runs use the DFT code's usual PAW data, as the ground state did."}, "notes": ["The gradients are for atoms at rest. Vzz is the tensor's principal value of largest size. A coupling is the size of eQVzz/h, for the isotope's tabulated quadrupole moment Q (Stone, IAEA, INDC(NDS)-0833, 2021). A site's number counts its element's sites in the structure's order.", "Spin–orbit coupling is left out, which can move the gradients at and beside Au. In our tests it moved some heavy elements' by next to nothing, and Bi's in Bi₂Se₃ by over half.", "The gradients are those of the magnetic state, whose order, uneven filling of the orbitals or slight distortion can give a site a gradient or an asymmetry that the structure's symmetry forbids. Where it makes a site's atoms differ, the largest is given. An NQR line leaves out the hyperfine field of that order, which would split it.", "The remaining notes are on the crystal's structure and ground state.", "With spin–orbit coupling a gap in r²SCAN+U is usually too narrow, so it needn't be nearer the real one than the gap without.", "r²SCAN+U can choose the wrong magnetic order, or give one to a crystal that really has none."], "caution": "Some of these results are doubtful; see the notes after them.", "values": {"sites": {"Au": {"Vzz_1e21_V_per_m2": 15.3, "asymmetry": 0.17, "Vzz_axis": "along c", "isotope": "197Au", "quadrupole_coupling_size_MHz": 203, "highest_NQR_line_MHz": 102}, "V": {"Vzz_1e21_V_per_m2": 2.38, "asymmetry": 0.98, "isotope": "51V", "quadrupole_coupling_size_MHz": 3.0, "highest_NQR_line_MHz": 0.576}, "O1": {"Vzz_1e21_V_per_m2": 4.83, "asymmetry": 0.54, "isotope": "17O", "quadrupole_coupling_size_MHz": 2.99, "highest_NQR_line_MHz": 0.854}, "O2": {"Vzz_1e21_V_per_m2": 6.76, "asymmetry": 0.28, "isotope": "17O", "quadrupole_coupling_size_MHz": 4.19, "highest_NQR_line_MHz": 1.24}}}, "structure": {"cell": {"a": 5.836, "b": 13.86, "c": 6.591}, "sites": [["Au", "4a", 0, 0, 0.25], ["V", "8j", 0.2412, 0.3216, 0], ["O", "8j", 0.0205, 0.7428, 0], ["O", "16k", 0.2388, 0.1107, 0.2906]], "relaxed_in": "r²SCAN+U (U = 1 eV on V)", "starting_structure": "a calculated one from the Alexandria database"}, "ground_state": {"method": "r²SCAN+U", "program": "dft", "energy_above_hull_meV_per_atom": 107, "magnetic_order": "antiferromagnetic"}, "notes_on_the_results": {"notes": ["By Löwdin's projections in the DFT code, Au's d orbitals hold 9.22 electrons, and dxy + dx²−y² − (dxz + dyz)/2 − dz² is −0.48, with z along the axis of Vzz. These counts move charge from anions to cations, so they compare only between sites with like neighbours, and to about 0.03 electron. A positive imbalance makes Vzz more positive, but uneven p orbitals, which aren't counted, often outweigh it.", "The gradient at Au is less sure than the known error says. Those of linear gold(I) were 11 to 38% too small, and those of square-planar gold(III) up to 1.9 mm/s off, most of all where the measured one is near zero.", "Where the asymmetry is near 1, Vzz's sign and axis say little.", "The remaining notes are on the crystal's structure and ground state.", "Another structure of this formula, one built by analogy with a form of CuV₂O₆, in space group P-1, lies 54 meV per atom below the crystal.", "The crystal has moments on Au, which has no U, and in our tests on such compounds the gap in r²SCAN+U was typically a third of HSE06's."]}, "run_times": {"this_property": ["r²SCAN+U single point with electric field gradients (18 atoms, 147 k-points, spin-polarised): 1.7 min on 4 vCPUs (Intel Xeon).", "r²SCAN+U single point (18 atoms, 147 k-points, spin-polarised): 36 s on 16 vCPUs (AMD EPYC).", "Together these used 16 vCPU-minutes."]}}